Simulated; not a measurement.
{"formula": "YZn4Ga3", "space_group": "P4/mmm", "property": "orbital make-up of the electronic states", "method": {"name": "r²SCAN, with Löwdin's projections of the states", "program": "our DFT code", "known_error": "In our tests on 61 crystals, our DFT code and VASP agreed within 0.05 eV on a centre and 1 point on a share nine times in ten, but another choice of orbitals often changes a share by 10 to 60% of itself, and typically moves a centre by 0.1 eV, or by 0.3 for an early metal's d and 0.7 for a metal's p."}, "notes": ["Our DFT code projects the states on free atoms' orbitals, made orthogonal by Löwdin's method, and our own script averages over energy, so counts and shares are approximate.", "A shell's centre is the mean energy of the middle 80% of its filled states, over all its element's atoms, and its marks are the means around their 10% and 90% points. Its count includes its share of the bonds, so a formally empty shell has one too.", "In our tests against measurement (in arXiv:1505.05245 and arXiv:2007.11150), r²SCAN put the d states of Zn and Cd 1.6 to 3.2 eV too high.", "Energies are from the Fermi level, and states are counted down to −17 eV. A shell may have gaps between its marks, so its centre is a mean and needn't be a level. Weight in a distant band can pull a mark far out, and the centre too.", "Densities of states are of both spins, and are converged to about 5%, except beside narrow peaks and in dips. Those at the Fermi level are averaged over about 0.1 eV, so beside a steep edge they take in its tail.", "The rest of the states lies in shells that aren't named, such as most elements' outer s, or in no orbital, as between the atoms. Most metals' empty p shells aren't projected on, so their neighbours' counts and shares take in part of that weight.", "The d shell of Y is wide enough to take in part of the neighbours' states, so its weight in the filled states and at the Fermi level can be too high."], "structure": {"cell": {"a": 4.198, "c": 7.987}, "sites": [["Y", "1a", 0, 0, 0], ["Zn", "4i", 0, 0.5, 0.3221], ["Ga", "1b", 0, 0, 0.5], ["Ga", "2h", 0.5, 0.5, 0.1491]], "relaxed_in": "r²SCAN", "starting_structure": "a calculated one from the Alexandria database"}, "values": {"filled_shells": {"Y 4d": {"electrons_per_atom": 2.2, "centre_eV": -2.46, "lower_mark_eV": -7.3, "upper_mark_eV": -0.4}, "Zn 3d": {"electrons_per_atom": 9.9, "centre_eV": -7.73, "lower_mark_eV": -8.1, "upper_mark_eV": -7.4}, "Ga 4s": {"electrons_per_atom": 1.4, "centre_eV": -7.12, "lower_mark_eV": -9.8, "upper_mark_eV": -2.4}, "Ga 4p": {"electrons_per_atom": 3.2, "centre_eV": -3.17, "lower_mark_eV": -7.5, "upper_mark_eV": -0.8}}, "states_at_the_fermi_level_per_eV_per_atom": 0.2, "mean_states_per_eV_per_atom_in_ranges_from_the_fermi_level": {"−1.5 to 0 eV": 0.34, "−0.3 to 0 eV": 0.24, "0 to 0.3 eV": 0.2, "0 to 1.5 eV": 0.21}, "shares_at_the_fermi_level_percent": {"Ga 4p": 50, "Y 4d": 26, "Ga 4s": 6, "Zn 3d": 2, "the rest": 16}, "states_at_the_fermi_level_per_eV_per_atom_of_its_element": {"Y 4d": 0.42, "Zn 3d": 0.01, "Ga 4s": 0.03, "Ga 4p": 0.27}}, "ground_state": {"method": "r²SCAN", "program": "our DFT code", "energy_above_hull_meV_per_atom": 21, "magnetic_order": "none"}, "notes_on_the_results": {"notes": ["Within 1.5 eV of the Fermi level the density of states, per eV and atom and averaged over about 0.1 eV, is highest (0.41) at −1.20 eV. Within 1.5 eV of the Fermi level it is lowest (0.14) at +0.80 eV."]}, "run_times": {"this_property": ["Our DFT code, r²SCAN single point with density of states (8 atoms, 405 k-points, 2,304-point k-mesh for the density of states): 15 s on 16 vCPUs (AMD EPYC)."]}}